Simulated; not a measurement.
{"formula": "Na2TeO3", "space_group": "P2_1/c", "property": "lattice thermal conductivity", "of": {"temperature_K": 600}, "method": {"name": "the phonons' Boltzmann equation with three-phonon, four-phonon and isotope scattering, and wave-like tunnelling between branches, on forces from r²SCAN", "program": "The DFT code, phono3py 4.13 and FourPhonon 1.3, with our own scripts for the force constants", "known_error": "In our tests near 300 K, some in PBEsol, crystals that were too anharmonic for this method or had imaginary modes came out at 0.3 to 4 times the measured value."}, "notes": ["An element's sites are numbered in the order in which the structure lists them.", "Wavevectors q are in the reciprocal axes of the conventional cell.", "The values leave out spin–orbit coupling.", "The remaining notes are on the crystal's structure and ground state.", "The gap in r²SCAN is typically 20 to 30% too narrow, by our tests."], "caution": "Some of these results are doubtful; see the notes after them.", "structure": {"cell": {"a": 4.937, "b": 10.231, "c": 6.84, "beta": 91.95}, "sites": [["Na", "4e", 0.2435, 0.2468, 0.4051], ["Na", "4e", 0.2549, 0.5866, 0.8589], ["Te", "4e", 0.2387, 0.5825, 0.3327], ["O", "4e", 0.14, 0.0954, 0.1501], ["O", "4e", 0.2511, 0.0631, 0.6645], ["O", "4e", 0.2719, 0.7164, 0.145]], "relaxed_in": "r²SCAN", "starting_structure": "a measured one from the Crystallography Open Database"}, "values": {"conductivity_W_per_m_K": null}, "ground_state": {"method": "r²SCAN", "program": "dft", "energy_above_hull_meV_per_atom": 0, "magnetic_order": "none"}, "notes_on_the_results": {"notes": ["The conductivity isn't settled, since at 600 K the calculated widths of its phonons are on average 12.8% of their frequencies, and we trust this perturbation theory only up to 8%. Without four-phonon scattering, whose calculated rates are unsure once they are so high, the mean width would be 5.9%. The fitted force constants give no imaginary phonon.", "The solution itself came to 1.07 W/(m K), as a mean over directions. That and the figures below may be far off, and count as no values. In our tests, crystals that were too anharmonic mostly came out at 0.4 to 0.9 times their measured conductivities, but CuI at 4 times. The force constants were fitted to the forces in 70 randomly displaced supercells, with Born charges found by perturbation theory with r²SCAN.", "By direction, the solution came to 1.05 W/(m K) along a, 1.09 along b and 1.08 along c, and its principal values are 0.99, 1.09 and 1.14. The lowest lies 37° from the normal to b and c.", "The heat capacity is 2.73 MJ/(m³ K). In displacements as large as classical thermal motion's, the cubic forces are 27% of the harmonic ones. The strongest bonds set that figure, which says little of a loosely held atom. Over all the modes, most of which carry little heat, the phonons' widths are on average 12.8% of their frequencies, and would be 5.9% without four-phonon scattering. Four-phonon collisions make 21% of the scattering of those that carry the heat.", "Half of the heat is carried by phonons below 46 cm⁻¹, and nine tenths below 104, in a spectrum that reaches 743 and whose widest gap runs from 410 to 633. Half is carried by free paths of over 6.9 nm, in modes that hold 0.60% of the heat capacity. Half is carried by phonons that are faster than 2.5 km/s, and half by those that live longer than 2.8 ps. These medians follow whichever modes still carry the heat, so more scattering can raise them.", "By frequency, in steps of 50 cm⁻¹ from zero, the shares of the heat are 54, 35, 2, 2, 1, 0 and 0%, with 5% above 350. By branch, counted from the lowest at each wavevector, the first 6 carry 20, 36, 18, 5, 6 and 1%, and the other 66 together 15%.", "These are the 8 modes with the largest shares of the heat on this mesh of 225 wavevectors, each with its number of equivalent wavevectors, its frequency, speed and lifetime, and their joint share: branch 2 at q = (0, 1/5, 0), ×2, 18 cm⁻¹, 2.8 km/s, 29 ps, 4.8%; branch 2 at q = (1/9, 0, 0), ×2, 20 cm⁻¹, 2.6 km/s, 26 ps, 4.6%; branch 1 at q = (1/9, 0, 0), ×2, 19 cm⁻¹, 2.5 km/s, 26 ps, 4.5%; branch 2 at q = (0, 0, 1/5), ×2, 25 cm⁻¹, 2.6 km/s, 15 ps, 3.7%; branch 2 at q = (0, 1/5, 1/5), ×4, 31 cm⁻¹, 2.7 km/s, 7.8 ps, 3.2%; branch 3 at q = (1/9, 1/5, 0), ×4, 42 cm⁻¹, 4.0 km/s, 3.5 ps, 2.6%; branch 1 at q = (0, 1/5, 1/5), ×4, 30 cm⁻¹, 2.5 km/s, 7.0 ps, 2.4%; branch 3 at q = (0, 0, 1/5), ×2, 38 cm⁻¹, 3.8 km/s, 4.4 ps, 2.3%. The modes nearest Γ also stand for the longer waves that the mesh misses, so their shares, and those of the lowest frequencies, depend on the mesh. The four-phonon rates are sampled at random, so the lifetime and share of a mode that is scattered mostly that way can be far off.", "It would be 24% higher without four-phonon scattering, the same with one isotope of each element, and the same by relaxation times. Tunnelling between modes gives 37% of it, or 0.40 W/(m K), which is left out of the shares of the heat above. Our own correction for the longest sound waves, which phono3py's mesh samples poorly, gives 11% of the conductivity. In grains of 100 nm, whose walls scatter every phonon, it is 0.98 W/(m K), or 92% as much. That includes 0.40 W/(m K) of tunnelling, which was calculated again with the walls' scattering added to the modes' widths. Of the heat in those grains, tunnelling aside, half is carried below 52 cm⁻¹ and nine tenths below 153, and the lowest three branches carry 70%. With tunnelling, the conductivity within such a grain is 0.93 W/(m K) along a, 1.00 along b and 1.00 along c. Tunnelling isn't calculated again for the mean values without four-phonon scattering and with one isotope of each element, but is held at 0.40 W/(m K).", "By the fitted force constants, the lowest optical mode at Γ is 69 cm⁻¹, with 52% of its kinetic energy on Na (37% on Na1 and 15% on Na2), 34% on Te and 13% on O; and the lowest mode of the waves that double the cell, at q = (0, 1/2, 0), is 38 cm⁻¹, moving the atoms mostly along c, with 57% of its kinetic energy on Te, 23% on Na (12% on Na1 and 11% on Na2) and 20% on O. Under 40 cm⁻¹ the fit can be off by tens of cm⁻¹, and can hide a weak instability. A mode can be low because its atoms are heavy, so these shares needn't show which atom is held most loosely.", "At 600 K its phonons are strongly damped. Heat then also shifts their frequencies, which is left out, and can change the value by a third or more.", "A separate calculation of its harmonic spectrum, by frozen waves, found no imaginary mode at its own wavevectors.", "The remaining notes are on the crystal's structure and ground state.", "Learned potentials relaxed some other structures of this formula and put them higher, and DFT didn't calculate them, so one may still be lower."]}, "run_times": {"this_property": ["Drawing of randomly displaced supercells: 2 s on 4 vCPUs (AMD EPYC).", "r²SCAN single point, 64 runs: from 6 s (72 atoms, 4 k-points) to 30 s (120 atoms, 6 k-points) on 16 vCPUs (AMD EPYC), summing to 13 min.", "r²SCAN single point, 10 runs: from 21 s (72 atoms, 3 k-points) to 28 s (120 atoms, 1 k-point) on 4 vCPUs (AMD EPYC), summing to 3.9 min.", "r²SCAN DFPT permittivity and Born charges with their ground state (24 atoms, 36 k-points, further k-points of its own for the field's response): 36 s on 16 vCPUs (AMD EPYC).", "phono3py and FourPhonon, phonon Boltzmann transport with three-phonon scattering and randomly sampled four-phonon processes, after a fit of force constants to given forces (24 atoms, 225 three-phonon q-points): 5.2 min on 16 vCPUs (AMD EPYC).", "Together these used 5.4 vCPU-hours."]}}